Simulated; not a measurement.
{"subject": "A step of wet etching: the Si–Si bond of SiH₂–SiH₂ in the ring SiH₂(SiH₂)₃, attacked in water by OH⁻, with 3 further water molecules", "context": "The cluster is a free molecule that stands for one site of amorphous silicon, with no lattice to hold it. The etchant is met in TMAH, KOH and ammonia baths. Clusters and etchants are crossed systematically, so this needn't be a workable etch, and one step's rate isn't a film's etch rate.", "cluster_smiles": "[SiH2]1[SiH2][SiH2:2][SiH2:1]1", "etchant_smiles": "[OH-:3]", "numbered_atoms": "1 is the centre, 2 leaves it, and 3 or an atom like it attacks. Protons on N, O, S and halogens are free to move, so the names are of the starting forms.", "total_charge": -1, "method": {"search": "A learned potential (OrbMol-v2), with a correction for the solvent that we fitted to DFT, searched at random for the complexes, intermediates and saddles, with protons passing directly or by way of the other molecules. It kept only paths on which the named etchant breaks the named bond, though a water may bind the centre too, and which leave the cluster's other bonds whole. So an attack by another of the molecules, on another bond or on a capping group may be faster. Most of that search ran on a quicker network that we taught to copy the potential, which then refined the lowest. All structures are closed shells, so no path by way of radicals, or of the solid's own electrons and holes, was searched.", "structures_and_vibrations": "B3LYP-D4 in PySCF, in a C-PCM continuum of water with SMD's radii (but at least 2 Å for metals), then converged the lowest candidates, followed each saddle downhill to both its ends by relaxations in short steps, and gave the vibrations, by differences of its forces. Its basis is def2-SVP on H to F, and def2-TZVP on heavier atoms without the main groups' f functions, with diffuse functions on N, chalcogens and halogens. Every structure, vibration and energy here is from DFT or beyond. ", "energies": "Final energies are single points by PySCF, in the def2-TZVPD basis with density fitting, in SMD's continuum of water at 25 °C, with SMD18's radii for Br and I and at least 2 Å for each metal. Elements past Kr have def2's scalar-relativistic core potentials, and there is no other relativity, no spin–orbit coupling and no counterpoise correction. The second continuum is C-PCM, with 1.2 times the van der Waals radii (1.32 Å for H, and at least 2.4 Å for metals) and no surface tensions. The values in a vacuum are on the same structures. There most ions with two or more negative charges don't bind their last electrons, which only the basis holds in. CCSD(T) is a composite estimate of its basis limit in a vacuum, with ωB97M-V's solvation energy added: Hartree–Fock in quadruple zeta, MP2's correlation extrapolated from triple and quadruple zeta (both by PySCF), and Psi4's DLPNO-CCSD(T) less its local MP2 in triple zeta, with its normal cut-offs, but for a tight one on pairs and looser ones on triples. The bases are jun-cc-pV(n+d)Z for H, B to F and Al to Cl, cc-pwCVnZ for the d block, and aug-cc-pwCVnZ less its highest diffuse shell for the heavier p block, with core potentials from Cu on. The d block's outer cores and the heavier p block's d shells are correlated, and other cores are frozen. On 14 small reactions of ours, the local approximation was 0.014 eV (0.6% of their mean size) from canonical CCSD(T) on average, and at most 0.04 eV (3%), and bound every complex a little too weakly.", "charges_and_bond_orders": "Charges, Wiberg's bond orders (both in intrinsic atomic orbitals) and frontier levels are ωB97M-V's in SMD. Atoms are numbered by their lines in that point's own structure, and angles are in degrees.", "free_energies": "A free energy adds to each method's energy the zero-point and thermal terms of a rigid rotor and harmonic oscillator, with Grimme's free-rotor entropy for soft modes, at 1 mol/L. Each state is the lowest arrangement that was found for it, with no symmetry number or entropy of conformers, so values are for one bond. Changes of conformer and of hydrogen bonds, the moves of protons away from an intermediate's centre or within the reactants' and products' complexes, and a metal's uptake of water are all taken to be fast.", "barriers_and_rates": "The barrier is the largest rise in free energy along the path, from the separate reactants, their complex, or any intermediate that is reached before that rise's top. B3LYP-D4, with estimated thermal terms, judges which minima off the path are so reached. But where such a minimum seemed deep enough to raise the barrier, and its way in lay within about 30 kJ/mol of that top, ωB97M-V at 25 °C settles it for all methods. Every method's barrier is along the path that is lowest by ωB97M-V, which needn't be its own lowest. Rates are Eyring's, with no tunnelling or recrossing. The continuum is that of pure water at 25 °C at every temperature, which is a rough stand-in for a hot or concentrated bath, and its own entropy is counted in the energy. Bringing molecules together costs a gas's entropy here, so a barrier from the separate reactants probably grows too fast with temperature, by roughly 15 kJ/mol in 100 K, and these rates give no reliable activation energy."}, "known_errors": "These calculations missed their check against measurements, in every method. On 31 measured rates of molecules in water, ωB97M-V's barriers are 13 kJ/mol (17%) off on average, which is over a hundredfold in rate. It orders 49 of 53 clearly different pairs of molecules' rates rightly, but its differences are about as far off as the measured ones are large. Against 19 etch rates of Si, Ge and their compounds, each taken as one site's barrier, it's 27 kJ/mol (30%) off, and orders only 16 of 21 clear pairs rightly, so it doesn't predict selectivities. Its 22 activation energies are 30 kJ/mol (51%) too low on average. No molecule tested an oxidation, fluoride's attack on Si, or any bond of Si or Ge but Si–O, and nothing tested HfO₂, ZrO₂, a low-k film or any III–V compound but AlN. For Si–Si and Si–H bonds, ωB97M-V's barriers are 4 kJ/mol (5%) off on average against five etch rates of silicon, in baths with no oxidant. Water's own path also runs in such a bath, so a barrier above water's doesn't mean that this etchant slows the step. In our own tests, three new searches in place of the one, with an earlier and less thorough way of following them up, moved 102 barriers by 4 kJ/mol (6%) on average, 13 of them by over 10, and by at most 26. Converging and vibrating the structures again in a triple-zeta basis on every atom moved 21 smaller cases' barriers by 1.2 kJ/mol (1.4%) on average, and by at most 4. The forces leave out the grid's response. Adding it, on a finer grid, moved 34 structures' free energies by 0.3 kJ/mol on average (0.4% of a typical barrier), and by at most 3.", "separate_reactants": {"about": "The zero of every level is the cluster alone at 1 mol/L, and the etchant together with its waters at 1 mol/L, each in the continuum.", "cluster": {"centre": "Si4", "centre's_charge": 0.22, "centre's_neighbours": [{"atoms": "Si4–Si3", "group": "SiH₂(Si), which leaves", "length_ang": 2.366, "bond_order": 1.0, "charge": 0.22}, {"atoms": "Si4–Si1", "group": "SiH₂(Si)", "length_ang": 2.366, "bond_order": 1.0, "charge": 0.22, "angle_from_the_leaving_atom": 88}, {"atoms": "Si4–H11", "group": "H", "length_ang": 1.489, "bond_order": 0.96, "charge": -0.11, "angle_from_the_leaving_atom": 110}, {"atoms": "Si4–H12", "group": "H", "length_ang": 1.487, "bond_order": 0.96, "charge": -0.1, "angle_from_the_leaving_atom": 119}], "highest_filled_eV": -9.151, "lowest_empty_eV": 0.766}, "etchant_with_its_waters": {"molecules": "OH⁻ + 3 H₂O", "highest_filled_eV": -9.85}}, "mechanism": "direct: no adduct of the new group was found to lie on the path", "lowest_path_found": [{"point": "the reactants' complex", "molecules": "Si₄H₈ + OH⁻ + 3 H₂O", "free_energy_at_25_C_kJ_per_mol": {"ωB97M-V": 30.7, "PBE0-D3(BJ)": 36.7, "r²SCAN-D4": 31.2, "LC-ωPBE-D3(BJ)": 35.6, "CCSD(T)": 37.2, "ωB97M-V in C-PCM": 26.0}, "energy_without_thermal_terms_by_ωB97M-V_kJ_per_mol": -36.2, "centre": "Si4", "centre's_charge": 0.23, "centre's_neighbours": [{"atoms": "Si4–Si3", "group": "SiH₂(Si), which leaves", "length_ang": 2.359, "bond_order": 1.0, "charge": 0.23}, {"atoms": "Si4–Si1", "group": "SiH₂(Si)", "length_ang": 2.358, "bond_order": 1.0, "charge": 0.23, "angle_from_the_leaving_atom": 90}, {"atoms": "Si4–H15", "group": "H", "length_ang": 1.484, "bond_order": 0.96, "charge": -0.12, "angle_from_the_leaving_atom": 118}, {"atoms": "Si4–H16", "group": "H", "length_ang": 1.498, "bond_order": 0.93, "charge": -0.14, "angle_from_the_leaving_atom": 112}]}, {"point": "saddle 1", "what": "Between the two ends of its descents, Si4–O5 forms and Si4–Si3 breaks.", "unstable_mode_per_cm": "89i", "that_mode_mostly_changes": ["Si4–O5"], "free_energy_at_25_C_kJ_per_mol": {"ωB97M-V": 52.8, "PBE0-D3(BJ)": 55.3, "r²SCAN-D4": 50.3, "LC-ωPBE-D3(BJ)": 58.4, "CCSD(T)": 57.4, "ωB97M-V in C-PCM": 49.9}, "energy_without_thermal_terms_by_ωB97M-V_kJ_per_mol": -8.7, "centre": "Si4", "centre's_charge": 0.29, "centre's_neighbours": [{"atoms": "Si4–Si3", "group": "SiH₂(Si), which leaves", "length_ang": 2.4, "bond_order": 0.93, "charge": 0.15}, {"atoms": "Si4–Si1", "group": "SiH₂(Si)", "length_ang": 2.355, "bond_order": 0.99, "charge": 0.21, "angle_from_the_leaving_atom": 86}, {"atoms": "Si4–O5", "group": "OH", "length_ang": 2.686, "bond_order": 0.09, "charge": -0.95, "hydrogen_bonds_accepted": 2, "angle_from_the_leaving_atom": 171}, {"atoms": "Si4–H15", "group": "H", "length_ang": 1.482, "bond_order": 0.95, "charge": -0.12, "angle_from_the_leaving_atom": 104}, {"atoms": "Si4–H16", "group": "H", "length_ang": 1.482, "bond_order": 0.95, "charge": -0.12, "angle_from_the_leaving_atom": 111}]}, {"point": "intermediate 1", "what": "an intermediate with the bond broken and a new group on the centre", "molecules": "Si₄H₉O⁻ + 3 H₂O", "free_energy_at_25_C_kJ_per_mol": {"ωB97M-V": -26.1, "PBE0-D3(BJ)": -17.8, "r²SCAN-D4": -21.9, "LC-ωPBE-D3(BJ)": -5.9, "CCSD(T)": -18.1, "ωB97M-V in C-PCM": -32.4}, "energy_without_thermal_terms_by_ωB97M-V_kJ_per_mol": -97.3, "centre": "Si4", "centre's_charge": 0.85, "centre's_neighbours": [{"atoms": "Si4–Si3", "group": "SiH₂(Si), which leaves", "length_ang": 4.213, "bond_order": 0, "charge": -0.37}, {"atoms": "Si4–Si1", "group": "SiH₂(Si)", "length_ang": 2.351, "bond_order": 0.96, "charge": 0.13, "angle_from_the_leaving_atom": 65}, {"atoms": "Si4–O5", "group": "OH", "length_ang": 1.669, "bond_order": 0.74, "charge": -0.91, "hydrogen_bonds_accepted": 1, "angle_from_the_leaving_atom": 88}, {"atoms": "Si4–H15", "group": "H", "length_ang": 1.488, "bond_order": 0.93, "charge": -0.16, "angle_from_the_leaving_atom": 167}, {"atoms": "Si4–H16", "group": "H", "length_ang": 1.49, "bond_order": 0.91, "charge": -0.17, "angle_from_the_leaving_atom": 64}]}, {"point": "saddle 2", "what": "Between the two ends of its descents, H22 moves from O5 to Si3.", "unstable_mode_per_cm": "1116i", "that_mode_mostly_changes": ["O5–H22", "Si3–H22"], "free_energy_at_25_C_kJ_per_mol": {"ωB97M-V": -8.2, "PBE0-D3(BJ)": -6.3, "r²SCAN-D4": -18.6, "LC-ωPBE-D3(BJ)": 4.1, "CCSD(T)": -5.6, "ωB97M-V in C-PCM": -16.6}, "energy_without_thermal_terms_by_ωB97M-V_kJ_per_mol": -60.0, "centre": "Si4", "centre's_charge": 0.84, "centre's_neighbours": [{"atoms": "Si4–Si3", "group": "SiH₂(Si), which leaves", "length_ang": 3.915, "bond_order": 0, "charge": -0.1}, {"atoms": "Si4–Si1", "group": "SiH₂(Si)", "length_ang": 2.364, "bond_order": 0.96, "charge": 0.14, "angle_from_the_leaving_atom": 65}, {"atoms": "Si4–O5", "group": "OH", "length_ang": 1.652, "bond_order": 0.8, "charge": -0.94, "hydrogen_bonds_accepted": 2, "angle_from_the_leaving_atom": 48}, {"atoms": "Si4–H15", "group": "H", "length_ang": 1.495, "bond_order": 0.9, "charge": -0.19, "angle_from_the_leaving_atom": 113}, {"atoms": "Si4–H16", "group": "H", "length_ang": 1.493, "bond_order": 0.91, "charge": -0.17, "angle_from_the_leaving_atom": 140}], "other_changing_bonds": [{"atoms": "Si3–H22", "length_ang": 1.846, "bond_order": 0.53}, {"atoms": "O5–H22", "length_ang": 1.238, "bond_order": 0.39}]}, {"point": "the products' complex", "molecules": "Si₄H₉O⁻ + 3 H₂O", "free_energy_at_25_C_kJ_per_mol": {"ωB97M-V": -122.7, "PBE0-D3(BJ)": -103.8, "r²SCAN-D4": -117.7, "LC-ωPBE-D3(BJ)": -115.4, "CCSD(T)": -120.9, "ωB97M-V in C-PCM": -122.0}, "energy_without_thermal_terms_by_ωB97M-V_kJ_per_mol": -172.7, "centre": "Si4", "centre's_charge": 0.88, "centre's_neighbours": [{"atoms": "Si4–Si3", "group": "SiH₃(Si), which leaves", "length_ang": 4.44, "bond_order": 0, "charge": 0.39}, {"atoms": "Si4–Si1", "group": "SiH₂(Si)", "length_ang": 2.361, "bond_order": 0.93, "charge": 0.13}, {"atoms": "Si4–O5", "group": "O", "length_ang": 1.614, "bond_order": 0.9, "charge": -1.04, "hydrogen_bonds_accepted": 3}, {"atoms": "Si4–H15", "group": "H", "length_ang": 1.5, "bond_order": 0.88, "charge": -0.2}, {"atoms": "Si4–H16", "group": "H", "length_ang": 1.499, "bond_order": 0.88, "charge": -0.19}]}], "barrier": {"at_25_C_kJ_per_mol": {"ωB97M-V": 52.8, "PBE0-D3(BJ)": 55.3, "r²SCAN-D4": 50.3, "LC-ωPBE-D3(BJ)": 58.4, "CCSD(T)": 57.4, "ωB97M-V in C-PCM": 49.9}, "range_over_the_methods_kJ_per_mol": 8.5, "that_range_as_percent_of_ωB97M-V's_barrier": 16, "by_ωB97M-V_it_runs": "from the separate reactants to saddle 1", "its_parts_by_ωB97M-V_kJ_per_mol": {"energy_in_a_vacuum": -60.5, "the_continuum": 51.8, "zero_point_energy": 8.0, "thermal_enthalpy": -1.2, "minus_T_times_entropy": 54.6}, "the_same_rise_by_the_structures'_B3LYP-D4_kJ_per_mol": 59.1}, "rates": [{"celsius": 25, "barrier_by_ωB97M-V_kJ_per_mol": 52.8, "log10_of_the_rate_per_second_with_1_mol_per_L_of_etchant": {"ωB97M-V": 3.6, "PBE0-D3(BJ)": 3.1, "r²SCAN-D4": 4.0, "LC-ωPBE-D3(BJ)": 2.6, "CCSD(T)": 2.7, "ωB97M-V in C-PCM": 4.1}, "log10_of_the_dilute_rate_constant_from_the_separate_reactants_by_ωB97M-V_L_per_mol_s": 3.6}, {"celsius": 80, "barrier_by_ωB97M-V_kJ_per_mol": 62.9, "log10_of_the_rate_per_second_with_1_mol_per_L_of_etchant": {"ωB97M-V": 3.6, "PBE0-D3(BJ)": 3.2, "r²SCAN-D4": 3.9, "LC-ωPBE-D3(BJ)": 2.7, "CCSD(T)": 2.9, "ωB97M-V in C-PCM": 4.0}}], "other_minima": [{"point": "intermediate 2", "what": "an adduct", "molecules": "Si₄H₉O⁻ + 3 H₂O", "free_energy_at_25_C_kJ_per_mol": {"ωB97M-V": 19.0, "PBE0-D3(BJ)": 21.8, "r²SCAN-D4": 21.3, "LC-ωPBE-D3(BJ)": 26.4, "CCSD(T)": 24.3, "ωB97M-V in C-PCM": 13.3}, "energy_without_thermal_terms_by_ωB97M-V_kJ_per_mol": -53.6, "centre": "Si4", "centre's_charge": 0.47, "centre's_neighbours": [{"atoms": "Si4–Si3", "group": "SiH₂(Si), which leaves", "length_ang": 2.339, "bond_order": 0.96, "charge": 0.16}, {"atoms": "Si4–Si1", "group": "SiH₂(Si)", "length_ang": 2.341, "bond_order": 0.96, "charge": 0.16, "angle_from_the_leaving_atom": 93}, {"atoms": "Si4–O5", "group": "OH", "length_ang": 1.835, "bond_order": 0.41, "charge": -0.89, "hydrogen_bonds_accepted": 2, "angle_from_the_leaving_atom": 104}, {"atoms": "Si4–H15", "group": "H", "length_ang": 1.501, "bond_order": 0.87, "charge": -0.18, "angle_from_the_leaving_atom": 128}, {"atoms": "Si4–H16", "group": "H", "length_ang": 1.637, "bond_order": 0.63, "charge": -0.29, "angle_from_the_leaving_atom": 76}]}], "net_reaction": {"about": "That bond's reaction with the neutral reagent, between separate molecules in the continuum with no explicit water, each at 1 mol/L but for water, which is pure. Against eight measured equilibria, ωB97M-V's net reactions are 28 kJ/mol (109%) too favourable for the four in which HF replaces a borate's OH, and 6 (47%) off on average for the rest.", "smiles": "O + [SiH2]1[SiH2][SiH2][SiH2]1 >> O[SiH2][SiH2][SiH2][SiH3]", "free_energy_at_25_C_kJ_per_mol": {"ωB97M-V": -95.0, "PBE0-D3(BJ)": -78.5, "r²SCAN-D4": -90.6, "LC-ωPBE-D3(BJ)": -89.0, "CCSD(T)": -89.4, "ωB97M-V in C-PCM": -96.9}, "energy_without_thermal_terms_by_ωB97M-V_kJ_per_mol": -118.6}, "other_saddles_or_held_points": {"about": "These are the structures' own B3LYP-D4 energies, with no thermal terms, above the reactants' complex. None is on the paths above.", "list": [{"between": ["the reactants' complex", "intermediate 2"], "is_a_saddle": true, "energy_kJ_per_mol": 12.0, "changing_bonds_ang": ["Si–O 2.18"]}]}, "starts_in_the_search": 9116, "series": ["SiH₂ in a ring of SiH₂, in which what changes is the ring's size", "SiH₂–SiH₂ in the ring SiH₂(SiH₂)₃ with each etchant"], "structures_ang": {"the separate cluster": ["Si 0.739 1.471 -0.174", "Si 0.444 -0.444 -1.532", "Si -1.126 -1.212 0.062", "Si -0.057 0.184 1.644", "H -0.252 2.521 -0.538", "H 2.087 2.092 -0.084", "H 0.014 -0.269 -2.944", "H 1.668 -1.291 -1.502", "H -1.225 -2.670 0.334", "H -2.483 -0.688 -0.255", "H 1.068 -0.540 2.298", "H -0.877 0.846 2.693"], "the reactants' complex": ["Si 0.827 -1.093 -1.977", "Si 2.369 -1.524 -0.244", "Si 2.262 0.744 0.400", "Si 0.653 1.152 -1.276", "O -0.336 -0.667 0.717", "O -3.406 1.438 0.927", "O -2.671 -0.950 -0.308", "O -1.045 1.155 2.381", "H -0.407 -1.919 -2.036", "H 1.464 -1.214 -3.328", "H 1.966 -2.530 0.777", "H 3.719 -1.944 -0.733", "H 1.913 1.052 1.811", "H 3.551 1.459 0.132", "H -0.679 1.656 -0.861", "H 1.150 2.110 -2.316", "H -0.087 -1.472 1.192", "H -2.600 1.471 1.492", "H -3.257 0.619 0.400", "H -1.712 -0.877 0.069", "H -2.569 -0.960 -1.270", "H -0.395 1.870 2.319", "H -0.708 0.424 1.733"], "saddle 1": ["Si 1.037 -0.498 -1.986", "Si 1.798 1.664 -2.553", "Si 2.680 1.770 -0.363", "Si 1.069 0.114 0.288", "O -0.852 -1.739 0.592", "O -2.656 -0.311 -0.500", "O -1.155 -1.335 3.086", "O -3.027 0.556 2.157", "H -0.208 -1.035 -2.595", "H 2.133 -1.478 -2.238", "H 0.645 2.595 -2.715", "H 2.693 1.824 -3.732", "H 2.725 3.113 0.285", "H 4.078 1.245 -0.387", "H -0.106 0.896 0.738", "H 1.614 -0.777 1.339", "H -0.487 -2.548 0.211", "H -3.385 -0.885 -0.776", "H -1.929 -0.947 -0.136", "H -0.342 -0.922 3.411", "H -0.969 -1.562 2.095", "H -2.976 0.318 1.203", "H -2.380 -0.057 2.575"], "intermediate 1": ["Si 0.250 2.195 -0.029", "Si 0.912 0.844 1.783", "Si 2.594 -0.657 1.056", "Si 0.369 1.058 -2.084", "O -0.560 -0.328 -2.102", "O -1.859 -2.197 1.067", "O 0.304 -2.402 -0.687", "O -2.906 -0.281 -0.622", "H -1.127 2.762 0.112", "H 1.170 3.368 -0.153", "H -0.333 0.125 2.210", "H 1.160 1.805 2.913", "H 3.251 -0.920 2.408", "H 3.564 0.420 0.579", "H -0.156 1.895 -3.196", "H 1.786 0.722 -2.398", "H -0.206 -1.123 -1.597", "H -1.499 -1.731 1.838", "H -2.293 -1.487 0.532", "H -0.421 -2.417 -0.016", "H 1.084 -2.019 -0.198", "H -2.116 -0.226 -1.211", "H -2.966 0.593 -0.205"], "saddle 2": ["Si 1.108 -1.149 2.504", "Si -0.982 -0.262 3.109", "Si -2.068 -0.278 1.013", "Si 1.811 0.050 0.592", "O 0.563 0.235 -0.474", "O -0.288 0.841 -4.214", "O 0.253 2.464 -1.970", "O 0.351 -1.400 -2.623", "H 2.166 -1.091 3.556", "H 0.947 -2.587 2.134", "H -1.562 -0.951 4.304", "H -0.717 1.146 3.541", "H -3.312 0.563 1.159", "H -2.623 -1.678 0.920", "H 2.336 1.380 1.028", "H 2.947 -0.645 -0.081", "H -0.145 1.503 -3.502", "H -0.107 -0.010 -3.757", "H 0.439 -0.837 -1.808", "H -0.519 2.925 -1.607", "H 0.375 1.673 -1.380", "H -0.575 0.096 -0.007", "H -0.397 -1.987 -2.436"], "the products' complex": ["Si 0.407 2.161 -0.214", "Si -1.800 1.611 0.372", "Si -2.884 0.631 -1.464", "Si 1.507 0.208 -0.956", "O 1.372 -0.992 0.114", "O -0.782 -2.540 0.140", "O 3.422 -2.573 0.649", "O 0.999 -0.363 2.669", "H 1.083 2.790 0.958", "H 0.345 3.195 -1.290", "H -1.801 0.641 1.503", "H -2.580 2.805 0.807", "H -4.292 0.268 -1.147", "H -2.896 1.573 -2.616", "H 0.887 -0.123 -2.282", "H 2.933 0.554 -1.262", "H 0.022 -1.941 0.101", "H -1.313 -2.287 -0.629", "H -2.171 -0.604 -1.888", "H 3.699 -2.327 1.543", "H 2.651 -1.962 0.445", "H 1.129 -0.589 1.702", "H 0.061 -0.135 2.742"], "intermediate 2": ["Si 0.903 0.796 -1.327", "Si 0.347 -1.097 -2.633", "Si 0.555 -2.542 -0.771", "Si 1.482 -0.717 0.362", "O 0.216 -0.262 1.610", "O -2.482 2.528 1.158", "O 0.122 2.380 2.225", "O -2.352 -0.253 0.745", "H 2.036 1.619 -1.844", "H -0.257 1.740 -1.219", "H 1.218 -1.387 -3.810", "H -1.048 -1.035 -3.167", "H -0.774 -3.129 -0.395", "H 1.463 -3.711 -0.967", "H 2.571 -0.729 1.395", "H 2.571 -1.031 -0.819", "H 0.295 -0.761 2.440", "H -2.545 1.570 0.948", "H -1.576 2.607 1.530", "H 0.206 1.413 2.006", "H 0.794 2.817 1.681", "H -1.403 -0.307 1.041", "H -2.342 -0.511 -0.189"]}, "run_times": ["search by a learned potential (OrbMol-v2) plus a model of solvation, 4 runs (11 to 23 atoms): 18 to 1,315 s each on 16 vCPUs (AMD EPYC).", "convergence of saddles, with the descents to their ends, by B3LYP-D4 in C-PCM water, in PySCF, 3 runs (23 atoms): 497 to 646 s each on 8 vCPUs (AMD EPYC).", "relaxation of the lowest candidates by B3LYP-D4 in C-PCM water, in PySCF, 4 runs (23 atoms): 236 to 498 s each on 8 vCPUs (AMD EPYC).", "vibrations by B3LYP-D4 in C-PCM water, in PySCF, 7 runs (15 to 23 atoms): 133 to 572 s each on 16 vCPUs (AMD EPYC, Intel Xeon).", "relaxation of the lowest candidates by B3LYP-D4 in C-PCM water, in PySCF, 4 runs (3 to 15 atoms): 17 to 217 s each on 4 vCPUs (AMD EPYC).", "vibrations by B3LYP-D4 in C-PCM water, in PySCF, 3 runs (3 to 12 atoms): 7 to 185 s each on 4 vCPUs (AMD EPYC).", "search by a learned potential (OrbMol-v2) plus a model of solvation (3 atoms): 10 s on 4 vCPUs (AMD EPYC).", "def2-TZVPD single points in PySCF, in four functionals in SMD water, and in ωB97M-V also in C-PCM and a vacuum, 10 runs (3 to 23 atoms): 18 to 559 s each on 4 vCPUs (AMD EPYC)."]}